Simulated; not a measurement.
{"formula": "Ti3W(PO4)6", "space_group": "R3", "property": "point defect", "of": {"defect": "Cr on Ti's site", "site": ["Ti", "3a", 0, 0, 0]}, "method": {"name": "r²SCAN supercell at one k-point, searched from several starting structures in PBEsol, corrected for its size, and set against HSE06's band edges", "program": "VASP 6.6.1, with our DFT code for the band edges and the permittivity, and pydefect 0.10.1 for the correction", "known_error": "Twenty-nine levels of Ti to Cu, nearly all in tetrahedral semiconductors, were 0.2 eV from measured ones on average, but both in gaps of over 3.5 eV were 0.8 too high; formation energies were 0.5 eV off for Schottky and Frenkel pairs, nearly all in halides, and a like calculation of neutral oxygen vacancies was 0.8 eV off."}, "notes": ["The band edges are HSE06's, by our DFT code, 3.9 eV apart. Aligned by the mean electrostatic potential, HSE06's valence-band top lies 0.79 eV below r²SCAN's, and its conduction-band bottom 0.35 eV above r²SCAN's, whose gap is 2.79 eV with the supercell's settings. These values leave out spin–orbit coupling, which narrows the ground state's gap by 0.09 eV. Unless it is said below, a deep level stays put while those edges move, so its depth changes by that edge's shift.", "Only the nearest neighbours are listed, so longer bonds may be left out.", "The remaining notes are on the crystal's structure and ground state.", "The gap in r²SCAN is typically 20 to 30% too narrow, by our tests."], "caution": "Some of these results are doubtful; see the notes after them.", "structure": {"cell": {"a": 8.517, "c": 21.923}, "sites": [["Ti", "3a", 0, 0, 0], ["Ti", "3a", 0, 0, 0.2187], ["Ti", "3a", 0, 0, 0.5019], ["W", "3a", 0, 0, 0.7184], ["P", "9b", 0.0005, 0.7229, 0.1106], ["P", "9b", 0.0009, 0.2849, 0.6078], ["O", "9b", 0.0159, 0.8235, 0.0522], ["O", "9b", 0.0147, 0.8263, 0.7671], ["O", "9b", 0.0477, 0.2029, 0.5546], ["O", "9b", 0.0569, 0.2095, 0.267], ["O", "9b", 0.1528, 0.4776, 0.6178], ["O", "9b", 0.1607, 0.478, 0.3336], ["O", "9b", 0.1711, 0.7119, 0.1207], ["O", "9b", 0.1809, 0.7215, 0.8319]], "relaxed_in": "r²SCAN", "starting_structure": "a calculated one from the Materials Project"}, "values": {"stable_charges": null, "transition_levels": null, "formation_energy_with_fermi_level_at_valence_band_top_eV": null, "formation_energy_with_fermi_level_in_mid_gap_eV": null}, "ground_state": {"method": "r²SCAN", "program": "our DFT code", "energy_above_hull_meV_per_atom": 2, "magnetic_order": "none"}, "notes_on_the_results": {"notes": ["Charges from +2 to −2 were calculated, in a supercell of 102 atoms whose images lie 8.8 Å apart. There, at one mean-value k-point, away from Γ, VASP relaxed 32 defect structures with PBEsol, and then, with r²SCAN, the best at each charge that the defect held. A relaxation stops, often at its first step in the second functional, once it is predicted to gain under 4 meV more in the first or 8 meV in the second, and that gain is counted. One that runs out of steps may have up to 50 meV left. The size correction (after Kumagai and Oba) uses a static permittivity of 12.8 to 13.5 by axis. Of three sites it is on the one that is lowest at a charge of +2, by 0.17 and 0.21 eV in PBEsol. Its other charges were started only there, and on another site its levels may differ.", "The defect's levels aren't settled, since at a charge of −2 a run didn't finish or didn't settle.", "The study goes on without counting those runs of the defect, so none of the numbers below is settled. That leaves no calculated state at a charge of −2, though one there may be stable. It may lie far lower, so any formation energy below may be far too high, and any charge beyond those that were calculated is a guess. As the Fermi level rises through the gap, the defect's charge goes from +2 to +1, then 0, then −1. (+2/+1) lies 0.66 eV above the valence-band top and 3.27 eV below the conduction-band bottom. (+1/0) lies 1.16 eV above the valence-band top and 2.78 eV below the conduction-band bottom. (0/−1) lies 2.03 eV above the valence-band top and 1.90 eV below the conduction-band bottom.", "At a charge of +2, it has 6 O at 1.79 to 1.86 Å, where Ti had 6 O at 1.90 to 1.95 Å. At a charge of +1, with one unpaired electron and 76% of the atoms' spin on one Cr, it has 6 O at 1.84 to 1.88 Å, where Ti had 6 O at 1.90 to 1.95 Å. At a charge of 0, with two unpaired electrons and 92% of the atoms' spin on one Cr, it has 6 O at 1.86 to 1.90 Å, where Ti had 6 O at 1.90 to 1.95 Å. At a charge of −1, with three unpaired electrons and 96% of the atoms' spin on one Cr, it has 6 O at 1.94 Å, where Ti had 6 O at 1.90 to 1.95 Å.", "Formation energy, not settled: 0.66 eV with the Fermi level in mid-gap (−1.15 eV at the valence-band top and −1.24 eV at the conduction-band bottom), under the conditions of growth that favour the defect most, with chemical potentials, counted from the elements at 0 K, of −4.81 eV for Cr and −8.53 eV for Ti, in equilibrium with O₂ gas at 1000 K and 1 bar, solid WO₃ from the Materials Project, solid TiP₂O₇ (structure by analogy), solid CrPO₄ from the Materials Project and solid W₂O₃(PO₄)₂ from the Materials Project. Where the energy is below zero, the defect would form until it had moved the Fermi level. These energies put the crystal 2 meV per atom above its competing phases of other formulas, which is within the functional's error, so it is taken as level with them, which narrows the chemical potentials' range or fixes them.", "At a charge of −1 the defect can capture a hole from the valence-band top, which frees 2.03 eV. Its luminescence isn't settled, since its levels aren't, so these numbers are only for information. The atoms then move, by 1.3 amu^½ Å in mass-weighted distance, and give 0.74 eV to phonons, so the emission peaks at 1.30 eV. Of that relaxation, 0.30 eV is the correction for the cell's size, mostly for the ions' polarisation beyond it. The motion and its forces are only those within the cell. By the forces that set off that motion, the phonons' mean energy is 111 meV, and so the Huang–Rhys factor is 6.7. That makes the band 0.67 eV wide at half its height in the cold, and 0.68 eV at 300 K. The two states' parabolas cross 0.57 eV up, which is the classical barrier to capture without light. Any error in HSE06's gap passes into these energies.", "At a charge of +2 and 0 at least one starting structure didn't settle, or rearranged the whole cell, and is left out. Where Cr has a partly filled d or f shell, its levels are less sure, since r²SCAN misplaces such a shell."]}, "run_times": {"this_property": ["Our DFT code, r²SCAN single point (34 atoms, 3×3×3 k-mesh): 19 s on 4 vCPUs (AMD EPYC).", "Our DFT code, HSE06 single point with band energies (34 atoms, 3×3×3 k-mesh, bands at 3 k-points): 3.2 min on 16 vCPUs (AMD EPYC).", "Our DFT code, r²SCAN single point with band energies (34 atoms, 50 k-points, bands at 4 k-points): 11 s on 16 vCPUs (AMD EPYC).", "Our DFT code, r²SCAN DFPT Γ-point phonons, permittivity and Born charges with their ground state (34 atoms, 50 k-points, further k-points of its own for the field's response): 2.6 min on 16 vCPUs (AMD EPYC).", "pydefect, finite-size charge corrections, 24 runs: 1 to 4 s each on 4 vCPUs, summing to 59 s.", "Its runs, timed or not, include those on the perfect crystal, and any on an element, but not those behind its hull of competing phases."]}}